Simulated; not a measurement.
{"formula": "CsCe2S6", "space_group": "Amm2", "property": "electric field gradients and quadrupole couplings", "method": {"name": "r²SCAN+rVV10", "program": "dft", "known_error": "In our tests on 74 crystals, none a known magnet or with a U, 83 quadrupole couplings lay typically 10% from the measured ones, but small ones can be far off, and in four salts with nearly degenerate d orbitals Fe's Mössbauer splittings were mostly 1.6 to 3 times too large."}, "notes": ["The gradients are for atoms at rest. Vzz is the tensor's principal value of largest size. A coupling is the size of eQVzz/h, for the isotope's tabulated quadrupole moment Q (Stone, IAEA, INDC(NDS)-0833, 2021). A site's number counts its element's sites in the structure's order.", "Spin–orbit coupling is left out, which can move the gradients at and beside Ce. In our tests it moved some heavy elements' by next to nothing, and Bi's in Bi₂Se₃ by over half.", "The gradients are those of the magnetic state, whose order, uneven filling of the orbitals or slight distortion can give a site a gradient or an asymmetry that the structure's symmetry forbids. Where it makes a site's atoms differ, the largest is given. An NQR line leaves out the hyperfine field of that order, which would split it.", "The remaining notes are on the crystal's structure and ground state.", "r²SCAN leaves the 4f electron of trivalent Ce at the Fermi level, which can make an insulator a metal. A partly filled 4f shell has several states in r²SCAN, and a calculation can end in one that is up to 0.1 eV per atom above the lowest.", "r²SCAN+rVV10 can give a metal moments that are too large, or that the real one lacks, and can choose the wrong order."], "caution": "Some of these results are doubtful; see the notes after them.", "structure": {"cell": {"a": 5.442, "b": 4.098, "c": 22.528}, "sites": [["Cs", "2a", 0, 0, 0], ["Ce", "2a", 0, 0, 0.1974], ["Ce", "2b", 0.5, 0, 0.8183], ["S", "2a", 0, 0, 0.7826], ["S", "2b", 0.5, 0, 0.2337], ["S", "4c", 0.1919, 0, 0.6206], ["S", "4c", 0.3089, 0, 0.3955]], "relaxed_in": "r²SCAN+rVV10", "starting_structure": "a guess, made by putting other elements into another crystal's structure, and relaxing or resizing it with learned potentials"}, "values": {"sites": {"Cs": {"Vzz_1e21_V_per_m2": -7.39, "asymmetry": 0.11, "isotope": "133Cs", "quadrupole_coupling_size_MHz": 0.613, "highest_NQR_line_MHz": 0.131}, "Ce1": {"Vzz_1e21_V_per_m2": null}, "Ce2": {"Vzz_1e21_V_per_m2": null}, "S1": {"Vzz_1e21_V_per_m2": 0.72, "asymmetry": 0.94, "Vzz_axis": "along a", "isotope": "33S", "quadrupole_coupling_size_MHz": 1.22, "highest_NQR_line_MHz": 0.691}, "S2": {"Vzz_1e21_V_per_m2": 0.84, "asymmetry": 0.64, "Vzz_axis": "along a", "isotope": "33S", "quadrupole_coupling_size_MHz": 1.41, "highest_NQR_line_MHz": 0.75}, "S3": {"Vzz_1e21_V_per_m2": 24.5, "asymmetry": 0.06, "Vzz_axis": "towards a neighbouring S", "isotope": "33S", "quadrupole_coupling_size_MHz": 41.0, "highest_NQR_line_MHz": 20.5}, "S4": {"Vzz_1e21_V_per_m2": 24.7, "asymmetry": 0.06, "Vzz_axis": "towards a neighbouring S", "isotope": "33S", "quadrupole_coupling_size_MHz": 41.4, "highest_NQR_line_MHz": 20.7}}}, "ground_state": {"method": "r²SCAN+rVV10", "program": "dft", "energy_above_hull_meV_per_atom": 0, "magnetic_order": "ferromagnetic", "kind_of_order_is_decided_in_this_method": false}, "notes_on_the_results": {"notes": ["In 10²¹ V/m², Vzz comes out as −7.56 (asymmetry 0.27) at Ce1 and −7.57 (asymmetry 0.29) at Ce2. That isn't given as a value, since the f shell may be partly filled, and this calculation can't be relied on for which of its orbitals are filled.", "By Löwdin's projections, S2's p orbital along the axis of Vzz holds 1.52 electrons, and the two across it 1.55 each on average; S3's p orbital along the axis of Vzz holds 1.05 electrons, and the two across it 1.65 each on average; S4's p orbital along the axis of Vzz holds 1.05 electrons, and the two across it 1.66 each on average. These counts move charge from anions to cations, so they compare only between sites with like neighbours, and to about 0.03 electron. In our tests such counts followed large changes of a gradient, but not always those of about 10%.", "At Cs, a coarser mesh of k-points may change the gradient by up to a quarter, or by 0.04 × 10²¹ V/m² where it is small.", "Where the asymmetry is near 1, Vzz's sign and axis say little.", "The remaining notes are on the crystal's structure and ground state.", "The magnetic order is undecided, since the lowest states are too close to rank with confidence."]}, "run_times": {"this_property": ["r²SCAN+rVV10 single point with electric field gradients, 2 runs (9 atoms, spin-polarised): 4.7 min (1,600 k-points) and 5.5 min (960 k-points) on 16 vCPUs (Intel Xeon).", "r²SCAN+rVV10 single point (9 atoms, 480 k-points, spin-polarised): 2.0 min on 16 vCPUs (Intel Xeon).", "Together these used 3.3 vCPU-hours."]}}